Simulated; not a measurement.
{"formula": "LiTiF4", "space_group": "Cmmm", "property": "effective masses", "method": {"name": "r²SCAN+U without spin–orbit coupling or phonons, as the bare bands' conductivity masses, averaged over each edge's carriers at 300 K", "program": "The DFT code and BoltzTraP2 26.3.1"}, "notes": ["A carrier's mass is the harmonic mean over directions.", "The distance to the next band is the least at one k-point, among the states within 0.1 eV of the edge.", "The moments are held in their order, which a real crystal may have lost at 300 K. Another order, even of nearly the same energy, can halve or double a heavy mass.", "Values are capped at 50 mₑ. A heavier mass is only rough, and the interpolation's noise can make it far too light.", "These masses can depend strongly on the U, and with the same U two codes differed by a quarter in one of our tests. Real carriers in such a crystal may hop as small polarons, which are left out.", "The remaining notes are on the crystal's structure and ground state.", "In our tests on five chlorides and bromides, the gap in r²SCAN with a U was up to 1.5 eV too narrow. We have tested no fluoride, whose gap may be several eV too narrow.", "r²SCAN+U can choose the wrong magnetic order, or give one to a crystal that really has none.", "A U can give moments to a compound with one d electron that really has none, as it does the metal SrVO₃, and VO₂, whose ions really pair."], "caution": "Some of these results are doubtful; see the notes after them.", "structure": {"cell": {"a": 6.452, "b": 6.55, "c": 3.157}, "sites": [["Li", "2a", 0, 0, 0], ["Ti", "2c", 0.5, 0, 0.5], ["F", "4h", 0.2064, 0, 0.5], ["F", "4i", 0, 0.3034, 0]], "relaxed_in": "r²SCAN+U (U = 1.4 eV on Ti)", "starting_structure": "a calculated one, made by putting other elements into a structure from the Materials Project or the Crystallography Open Database and relaxing it with the learned potential PET-OMat"}, "values": {"electron_mass_mₑ": "over 50", "electron_masses_by_direction_mₑ": {"along a": "over 50", "along b": "over 50", "along c": "over 50"}, "electron_density_of_states_mass_mₑ": 34, "effective_density_of_conduction_states_at_300_K_per_cm3": 4.9e+21, "distance_to_the_next_conduction_band_of_its_spin_eV": 0.11, "hole_mass_mₑ": 24, "hole_masses_by_direction_mₑ": {"along c": 8.0, "along b": "over 50", "along a": "over 50"}, "hole_density_of_states_mass_mₑ": 33, "effective_density_of_valence_states_at_300_K_per_cm3": 4.7e+21, "distance_to_the_next_valence_band_of_its_spin_eV": "over 3"}, "ground_state": {"method": "r²SCAN+U", "program": "dft", "energy_above_hull_meV_per_atom": 0, "magnetic_order": "antiferromagnetic", "kind_of_order_is_decided_in_this_method": false}, "notes_on_the_results": {"notes": ["Electrons: 65 mₑ along a, 77 along b and 81 along c, with a harmonic mean of 73. Their density-of-states mass, with all bands and valleys, is 33.6 mₑ. At the edge's own wavevector, the next band of its spin lies 0.13 eV higher. Among the states within 0.1 eV of the edge, that vertical distance falls to about 0.11 eV.", "Holes: 7.98 mₑ along c, 620 along b and 1900 along a, with a harmonic mean of 23.5. Their density-of-states mass, with all bands and valleys, is 32.7 mₑ. At the edge's own wavevector, the next band of its spin lies 4.35 eV lower. Among the states within 0.1 eV of the edge, that vertical distance falls to about 3.86 eV.", "The magnetic cell is twice as large as the crystal's primitive cell. That folds the bands, so the next band can be the same one, brought from another wavevector."], "on_the_method": {"known_error": "We have no test on magnets or on bands as narrow as its electrons' and holes', whose masses depend strongly on the functional and the U, and whose real carriers often hop as small polarons."}}, "run_times": {"this_property": ["r²SCAN+U single point with band energies, 4 runs (12 atoms, 256 k-points, spin-polarised): from 19 s (bands at 89 k-points) to 42 s (bands at 320 k-points) on 16 vCPUs (Intel Xeon), summing to 1.9 min.", "BoltzTraP2, band interpolation and Boltzmann transport (12 atoms, 6 bands, 201 irreducible k-points): 8 s on 4 vCPUs (AMD EPYC).", "Together these used 31 vCPU-minutes."]}}